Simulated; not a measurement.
{"material": "P6₃/mmc BN(0001) on Fm-3m Cu(111)", "what": "A dielectric film's permittivity, and the inverse capacitance of its ideal interface, calculated in r²SCAN+rVV10", "check_against_measurements": "The interface capacitance from this method failed its check against measurements, so it is only an ideal, abrupt interface's and shouldn't be taken for a real device's. On six measured capacitors it did worse than guessing, being about 60 m²/F too low for two of amorphous Al₂O₃, for which sapphire stood in, and from 7 too low to 9 too high for the others. The permittivities were far better than guessing, but also missed the bars that were set beforehand: the static one through a few crystals with soft modes, and the electronic one narrowly.", "cell": {"method": "Both lattices are from r²SCAN+rVV10 in VASP, and the electrode is strained to fit the film. This is the pair's smallest fit, whose faces needn't be those that would grow. The learned potential PET-MAD, with D3's dispersion, relaxed 32 placings and chose the endings and how the two lie. r²SCAN+rVV10 in our DFT code then relaxed the stack to 0.01 eV/Å, within any symmetry that it nearly had, and with the electrode's last 3 Å held where that potential left it. The DFT runs have no spin. It wasn't searched for unstable modes, and nothing tests whether the two would react.", "film": {"bulk_lattice_lengths_A": [2.502, 2.502, 6.471], "atoms": 16, "thickness_between_outer_atoms_A": 22.9, "plane_at_the_interface_before_relaxing": "1 B and 1 N"}, "electrode": {"bulk_lattice_lengths_A": [3.569, 3.569, 3.569], "atoms": 5, "thickness_between_outer_atoms_A": 8.2, "plane_at_the_interface_before_relaxing": "1 Cu", "strain_in_the_plane": "−0.9% and −0.9%"}, "shortest_distance_across": "3.12 Å, from the electrode's Cu to the film's N"}, "definitions": "The permittivity is along the film's normal. For a film of thickness t, 1/C per area is t/(ε ε₀) plus this one interface's inverse capacitance, and a capacitor's other interface adds its own. t counts from where the film would begin if all its atoms had the density of its middle, and each Å by which that plane is moved into the film adds 11.29/ε m²/F. A negative value only means that the film acts thinner than t. The added oxide thickness is the same quantity in Å of SiO₂. The electrode's imperfect screening is included. A small part of that, the Fermi level's rise within its bands, was worked out from its levels outside the program. Here t counts from 1.49 Å above the electrode's highest atom. Our DFT code's own output counts t from the input's dielectric_boundary, midway between the two sides, and lacks that small part, so it prints another value.", "with_relaxed_ions": {"method": "r²SCAN+rVV10, on 12×12 k-points with 0.15 eV of Gaussian smearing. A charged sheet over the film draws in 3×10¹² electrons per cm², and the values come from a straight line through the potential's change in the film. The ions relax in its field, at 0 K, with the film free along its normal and in shear but clamped in its plane. Constant forces cancel those that the first relaxation left.", "program": "Our DFT code (PAW, 500 eV)", "known_error": "The permittivity was a median of 4% from measurements at room temperature, on 39 crystals, but four of the five measured above 30 came out 18 to 110% too high. The inverse capacitance failed its check, and in trials on about 40 stacks a thicker film, a tighter relaxation or an electrode's finer k-mesh moved it by up to 0.8 m²/F, but for one that then fell into another structure.", "errors_from_the_lines_bend_and_any_leak_alone": {"permittivity": 0.003, "inverse_capacitance_m2_per_F": 0.04}, "static_permittivity": 3.26, "inverse_interface_capacitance_m2_per_F": -1.9, "added_oxide_thickness_A": -0.7}, "with_frozen_ions": {"method": "r²SCAN+rVV10, on 12×12 k-points with 0.15 eV of Gaussian smearing. A charged sheet over the film draws in 3×10¹² electrons per cm², and the values come from a straight line through the potential's change in the film. The ions are frozen.", "program": "Our DFT code (PAW, 500 eV)", "known_error": "The permittivity was 5% too high on average, against 36 measured crystals. This inverse capacitance wasn't compared with measurements. A k-mesh twice as fine moved it by up to 0.3 m²/F on ten electrodes. VASP repeated it within 0.5 on five of the six stacks that had a value in both codes.", "errors_from_the_lines_bend_and_any_leak_alone": {"permittivity": 0.002, "inverse_capacitance_m2_per_F": 0.03}, "electronic_permittivity": 2.73, "inverse_interface_capacitance_m2_per_F": 0.2, "added_oxide_thickness_A": 0.1}, "bulk_crystal": {"method": "The dielectric response of the film's bulk crystal in r²SCAN+rVV10, along the film's normal, at 0 K and in a fixed cell", "program": "our DFT code", "known_error": "Against measurements, the electronic value was 5% too high on average (41 crystals). The static one was a median of 5% off (43), but up to 60% too high where a mode is soft, and over three times too high in rutile.", "pressure_at_this_lattice_GPa": -0.4, "static_permittivity": 3.34, "electronic_permittivity": 2.77}, "structure": {"about": "As relaxed above. The first 16 atoms are the film's.", "cell_in_the_plane_A": [[2.502, 0.0], [-1.251, 2.167]], "symbols": "B N B N B N B N B N B N B N B N Cu Cu Cu Cu Cu", "positions_A": "0.01 1.43 40.18; 1.26 0.71 40.19; 1.26 0.71 36.90; 0.01 1.43 36.90; 0.01 1.43 33.63; 1.26 0.71 33.63; 1.26 0.71 30.36; 0.01 1.43 30.36; 0.01 1.43 27.10; 1.26 0.71 27.10; 1.26 0.71 23.83; 0.01 1.43 23.83; 0.01 1.43 20.57; 1.26 0.71 20.57; 1.26 0.71 17.29; 0.01 1.43 17.30; -1.24 2.15 6.00; 0.01 1.43 8.04; 1.26 0.71 10.09; -1.24 2.15 12.14; 0.01 1.43 14.18"}, "run_times": ["structure search with the learned potential PET-MAD and D3 (21 atoms): 79 s on 16 vCPUs (AMD EPYC).", "r²SCAN+rVV10 relaxation of the stack in our DFT code (21 atoms): 39 s on 16 vCPUs (AMD EPYC).", "r²SCAN+rVV10 gating of the stack with frozen ions in our DFT code (21 atoms): 27 s on 16 vCPUs (AMD EPYC).", "r²SCAN+rVV10 gating of the stack with relaxed ions in our DFT code (21 atoms): 91 s on 16 vCPUs (AMD EPYC).", "r²SCAN+rVV10 dielectric response of the bulk crystal in our DFT code (4 atoms): 15 s on 16 vCPUs (AMD EPYC)."]}